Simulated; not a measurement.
{"formula": "YAl3(BO3)4", "space_group": "R32", "property": "surface energy and band edges", "of": {"face": "(0 1 -1 2)", "terminations": ["O, with YBO (out of YAlB2O2) at 0.63 Å and O at 1.27 Å beneath it as cut", "O, with AlBO (out of YAlB2O2) at 0.49 Å, O at 0.98 Å and O at 1.62 Å beneath it as cut"]}, "method": {"name": "r²SCAN on a slab, with HSE06 for the band edges that are marked so", "program": "dft", "known_error": "In our tests on ten faces, ionisation energies were on average 0.4 eV off in HSE06 and 0.8 in r²SCAN, and up to 1.1 and 1.7 too low (MgO), and seven faces' affinities 0.3 and 0.4 eV off on average, and up to 0.9 and 1.2; the surface energy is untested."}, "notes": ["The band edges are the crystal's own, and leave out the face's states in the gap, which either side may hold.", "The cut isn't flat, but goes round some atoms.", "The cut breaks 11.0 Al–O (1.86 to 1.93 Å) and 3.7 Y–O (2.32 Å) bonds per nm², for the two new faces together.", "The slab's two sides differ, so its energy and stress are their means, and any pair of numbers is in the order of the terminations.", "The slab is bare and stoichiometric. A learned potential (PET-OMat) chose its cut and starting positions, from which r²SCAN relaxed it, with its middle held. A reconstruction may have been missed.", "The remaining notes are on the crystal's structure and ground state.", "The gap in r²SCAN is typically 20 to 30% too narrow, by our tests."], "caution": "Some of these results are doubtful; see the notes after them.", "structure": {"cell": {"a": 9.286, "c": 7.225}, "sites": [["Y", "3a", 0, 0, 0], ["Al", "9d", 0.4442, 0, 0], ["B", "3b", 0, 0, 0.5], ["B", "9e", 0.557, 0, 0.5], ["O", "9e", 0.1488, 0, 0.5], ["O", "9e", 0.4087, 0, 0.5], ["O", "18f", 0.0331, 0.816, 0.1881]], "relaxed_in": "r²SCAN", "starting_structure": "a calculated one from the Materials Project", "slab": {"atoms": 120, "thickness_A": 19.8, "surface_cell": {"a": 5.88, "b": 9.29, "gamma": 90.0}}}, "values": {"mean_surface_energy_J_per_m2": 1.29, "ionisation_energy_eV": [7.44, 7.69], "electron_affinity_eV": [1.34, 1.6], "ionisation_energy_hse06_eV": [8.33, 8.58], "electron_affinity_hse06_eV": [0.96, 1.21], "filled_surface_states_above_valence_top_eV": 0.93, "empty_surface_states_below_conduction_bottom_eV": 0.51, "mean_tensile_surface_stress_averaged_over_directions_N_per_m": 1.1, "outer_atoms_move_out_from_slab_middle_A": [{"O": 0.03}, {"O": -0.03}]}, "ground_state": {"method": "r²SCAN", "program": "dft", "energy_above_hull_meV_per_atom": 0, "magnetic_order": "none"}, "notes_on_the_results": {"notes": ["The gap is wider than any in our tests, so the band edges may be off by more than in those."]}, "run_times": {"this_property": ["The learned potential PET-OMat, first guess at the structure, which DFT may not use (20 atoms): 11 s on 4 vCPUs (AMD EPYC).", "The learned potential PET-OMat, screening and relaxations of candidate slabs, 4 runs: from 2.3 min (at most 128 atoms, 1 face) to 12 min (at most 128 atoms, 12 faces) on 16 vCPUs (AMD EPYC), summing to 26 min.", "r²SCAN single point, 16 runs (cell with vacuum): from 12 s (40 atoms, 9 k-points) to 1.8 min (160 atoms, 8 k-points) on 16 vCPUs (AMD EPYC), summing to 12 min.", "r²SCAN single point, 3 runs (20 atoms): from 15 s (80 k-points) to 24 s (96 k-points) on 4 vCPUs (AMD EPYC), summing to 63 s.", "r²SCAN relaxation in a fixed cell, 8 runs (cell with vacuum): from 17 s (40 atoms, 9 k-points, 5 steps) to 2.3 min (160 atoms, 6 k-points, 6 steps) on 16 vCPUs (AMD EPYC), summing to 8.2 min.", "r²SCAN single point with band energies, 4 runs (cell with vacuum): from 49 s (60 atoms, 16 k-points, bands at 38 k-points) to 3.2 min (160 atoms, 8 k-points, bands at 22 k-points) on 16 vCPUs (AMD EPYC), summing to 9.8 min.", "r²SCAN single point with band energies, 2 runs (20 atoms, bands at 1 k-point): 8 s (28 k-points) and 9 s (54 k-points) on 4 vCPUs (AMD EPYC).", "HSE06 single point with band energies (20 atoms, 28 k-points, bands at 4 k-points): 20 s on 16 vCPUs (AMD EPYC).", "HSE06 single point, 4 runs (cell with vacuum): from 5.7 min (40 atoms, 9 k-points) to 21 min (80 atoms, 6 k-points) on 16 vCPUs (AMD EPYC), summing to 56 min.", "Together these used 30 vCPU-hours.", "These runs were for 4 cuts of its faces together."]}}